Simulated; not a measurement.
{"subject": "Segregation of W to the coincidence interface of Rh(111) with bcc Ta(110)", "series": ["Guests at the coincidence interface of Rh(111) with bcc Ta(110), in which the guest changes", "W at the interfaces of Rh (fcc), in which the other material or the faces that meet changes"], "method": "Plane-wave PAW r²SCAN in our DFT code, at a cutoff of 450 eV, with no spin–orbit coupling, zero-point energy or entropy. The periodic cell has 124 sites and one guest for every 0.75 nm² of the interface, 8.1 Å from its images. Its size is fixed, and its second interface, whose atoms are held, is 15.5 Å away across the Rh. The learned potential PET-MAD proposed forms at the interface from 27 starts. r²SCAN relaxed 7 of those forms, mostly the likeliest to be lowest. The perfect crystal, in a cell of 108 sites, was searched likewise. The starts had the guest both on sites and in holes, and an atom that it replaces goes to the perfect crystal. A guest beside a vacancy wasn't tried, and a large one may lie lower there. Nor was it tried on the sites of the Ta or inside that, where it may lie lower. Relaxations ran to 0.015 eV/Å, looser than the program's default, on 5 k-points with a Gaussian smearing of 0.25 eV. Each energy is a single point on 32 k-points, at a smearing of 0.15 eV, with a search for lower electronic states, extrapolated to no smearing. In those the program solves a few k-points and interpolates to the rest, which isn't its default, and the search's trials take a coarser mesh. The other cells' meshes are about as dense. The other methods are such single points on r²SCAN's lowest structures, scaled to their own volume of Rh: PBEsol (360 eV, lengths × 0.9943) and RPBE (360 eV, lengths × 1.0142). Neighbours are an element's atoms up to 1.25 times as far as its nearest. A segregation energy is a form's energy less that of the guest's lowest form in the perfect crystal, so a negative one means that the interface binds it. Whether the guest would dissolve or precipitate isn't tested.", "known_errors": "In our tests on 6 cases at interfaces, twice the area moved the lowest segregation energy by 0.04 eV on average (8% of the mean size, and at most 0.11 eV), and the change in the work of separation by 0.07 eV on average (8% of the mean size, and at most 0.18 eV). Harder searches on other potentials found a form over 0.05 eV lower, in the bulk or at the interface, in none of 20 random cases, and on the faces in 4 of 20. None of those tests had a compound wire or SiO2. ", "lab_check": "Too few measurements could be compared to pass or fail our segregation energies at interfaces. Against the only one, a loosely measured enthalpy at Al's interface with Al₂O₃, r²SCAN bound the guest too weakly, by 57% of the measured size.", "clean_interface": {"method": "r²SCAN", "surface_cells_of_wire_and_partner": [6, 5], "angle_between_their_shortest_lattice_vectors_deg": 19.5, "wire_strain_percent": 0, "partner_principal_strains_percent": [-0.4, -2.4], "wire_thickness_A": 15.5, "partner_thickness_A": 9.3, "wire_atoms_in_a_full_layer": 12, "wire_atoms_added_at_the_interface": 0, "wires_outer_layers": [{"atoms": 12, "spacing_from_the_partners_first_layer_A": 2.26}], "pairs_across_the_interface": {"Rh-Ta": {"shortest_A": 2.46, "within_3.74_A": {"pairs_per_nm2": 56.0, "mean_A": 2.99}}}, "work_of_separation_J_m2": 5.4, "work_of_parting_one_layer_within_the_wire_J_m2": 3.47, "found_by": "learned potentials' searches over translations and the number of the wire's atoms, with the lowest forms relaxed in r²SCAN. The orientation and termination were chosen, and the interface was kept sharp."}, "in_the_perfect_crystal": [{"form": "in place of Rh", "r²SCAN": {"site_without_the_guest": {"neighbours": "12 Rh at a mean 2.69 Å", "Voronoi_volume_A3": 13.7}, "guest_to_neighbours_A": {"Rh": [2.67, 2.67, 2.67, 2.67, 2.67, 2.67, 2.67, 2.67, 2.67, 2.67, 2.67, 2.67]}, "guest_Voronoi_volume_A3": 13.5, "largest_move_of_the_host_A": 0.03, "guest_Bader_charge_e": 1.19}}], "at_the_interface": [{"form": "in place of Rh, 3.4 Å from the plane", "such_places_per_nm2": 2.67, "r²SCAN": {"site_without_the_guest": {"neighbours": "12 Rh at a mean 2.69 Å", "Voronoi_volume_A3": 13.8}, "guest_to_neighbours_A": {"Rh": [2.61, 2.62, 2.64, 2.65, 2.65, 2.66, 2.67, 2.67, 2.68, 2.71, 2.75, 2.8]}, "guest_Voronoi_volume_A3": 13.5, "largest_move_of_the_host_A": 0.05, "guest_Bader_charge_e": 1.17, "segregation_energy_eV": 0.13}}, {"form": "in place of Rh, 3.4 Å from the plane", "such_places_per_nm2": 2.67, "r²SCAN": {"site_without_the_guest": {"neighbours": "12 Rh at a mean 2.70 Å", "Voronoi_volume_A3": 13.9}, "guest_to_neighbours_A": {"Rh": [2.62, 2.63, 2.64, 2.65, 2.66, 2.67, 2.67, 2.68, 2.69, 2.74, 2.77, 2.77]}, "guest_Voronoi_volume_A3": 13.6, "largest_move_of_the_host_A": 0.05, "guest_Bader_charge_e": 1.16, "segregation_energy_eV": 0.14}}, {"form": "in place of Rh, 3.4 Å from the plane (the tightest site)", "such_places_per_nm2": 2.67, "r²SCAN": {"site_without_the_guest": {"neighbours": "12 Rh at a mean 2.69 Å", "Voronoi_volume_A3": 13.8}, "guest_to_neighbours_A": {"Rh": [2.64, 2.64, 2.65, 2.65, 2.66, 2.66, 2.67, 2.67, 2.69, 2.7, 2.71, 2.8]}, "guest_Voronoi_volume_A3": 13.6, "largest_move_of_the_host_A": 0.04, "guest_Bader_charge_e": 1.16, "segregation_energy_eV": 0.16}}, {"form": "in place of Rh, 3.4 Å from the plane", "such_places_per_nm2": 2.67, "r²SCAN": {"site_without_the_guest": {"neighbours": "12 Rh at a mean 2.70 Å", "Voronoi_volume_A3": 14.0}, "guest_to_neighbours_A": {"Rh": [2.62, 2.63, 2.65, 2.67, 2.67, 2.67, 2.67, 2.69, 2.71, 2.71, 2.72, 2.8]}, "guest_Voronoi_volume_A3": 13.7, "largest_move_of_the_host_A": 0.05, "guest_Bader_charge_e": 1.16, "segregation_energy_eV": 0.17}}, {"form": "in place of Rh, 3.4 Å from the plane", "such_places_per_nm2": 2.67, "r²SCAN": {"site_without_the_guest": {"neighbours": "12 Rh at a mean 2.70 Å", "Voronoi_volume_A3": 13.9}, "guest_to_neighbours_A": {"Rh": [2.63, 2.64, 2.65, 2.65, 2.65, 2.65, 2.67, 2.68, 2.71, 2.74, 2.74, 2.75]}, "guest_Voronoi_volume_A3": 13.6, "largest_move_of_the_host_A": 0.05, "guest_Bader_charge_e": 1.16, "segregation_energy_eV": 0.18}}, {"form": "in place of Rh, 3.4 Å from the plane", "such_places_per_nm2": 2.67, "r²SCAN": {"site_without_the_guest": {"neighbours": "12 Rh at a mean 2.69 Å", "Voronoi_volume_A3": 13.8}, "guest_to_neighbours_A": {"Rh": [2.64, 2.64, 2.64, 2.64, 2.66, 2.66, 2.67, 2.68, 2.69, 2.71, 2.71, 2.74]}, "guest_Voronoi_volume_A3": 13.5, "largest_move_of_the_host_A": 0.04, "guest_Bader_charge_e": 1.17, "segregation_energy_eV": 0.19}}, {"form": "in place of Rh, 1.1 Å from the plane (the roomiest site)", "such_places_per_nm2": 2.67, "r²SCAN": {"site_without_the_guest": {"neighbours": "1 Ta at a mean 2.47 Å and 9 Rh at a mean 2.72 Å", "Voronoi_volume_A3": 14.6}, "guest_to_neighbours_A": {"Rh": [2.57, 2.61, 2.62, 2.62, 2.65, 2.65, 2.69, 2.71, 2.75], "Ta": [2.69, 3.25, 3.3]}, "guest_Voronoi_volume_A3": 14.4, "largest_move_of_the_host_A": 0.07, "guest_Bader_charge_e": 0.83, "segregation_energy_eV": 1.05}}], "lowest_form": {"segregation_energy_eV": {"r²SCAN": 0.13, "PBEsol": 0.09, "RPBE": 0.11}, "agreement": "The methods agree on the sign. In r²SCAN, PBEsol and RPBE the guest prefers the bulk. They span 0.04 eV, or 31% of the largest.", "second_code": "On the same structures and the relaxations' k-points, VASP's r²SCAN differs from our DFT code's by +0.004 eV, or 3.1% of the value."}, "cohesion": {"method": "The cell is parted between its two materials by 13 Å of vacuum, with a dipole correction, and relaxed. The change in the work of separation is the guest's energy on the faces less that in its lowest form at the interface (Rice and Wang's measure), so a positive one strengthens it and a negative one embrittles it. This is ideal brittle parting, with no plasticity, and it matters only as far as the guest gathers there. r²SCAN relaxed 2 of the potential's forms on the faces. The two materials stay joined at the cell's second interface.", "lab_check": "This sort missed its lab check, of the sign of a guest's effect on adhesion. With the guest in the lowest form that counted on either face, r²SCAN (in some cases r²SCAN+rVV10) had the right sign in 12 of 13 cases where it lowers a measured adhesion, and in 6 of 11 where it raises one (3 of 11 before we found values on oxides' faces unsound, and stopped counting them). With the guest kept on the wire's face those were 9 of 13 and 9 of 11. Most of the measurements are loose, and a bare face can be far more reactive than a real one.", "doubts": ["Some of these results are doubtful; see the notes after them."], "with_the_guest_on_the_face_of_the_wire": {"form": "in place of Rh, 2.1 Å beneath the outermost plane of the face of Rh", "r²SCAN": {"site_without_the_guest": {"neighbours": "12 Rh at a mean 2.68 Å", "Voronoi_volume_A3": 13.5}, "guest_to_neighbours_A": {"Rh": [2.6, 2.6, 2.6, 2.65, 2.65, 2.66, 2.66, 2.67, 2.67, 2.73, 2.73, 2.73]}, "guest_Voronoi_volume_A3": 13.3, "largest_move_of_the_host_A": 0.05, "guest_Bader_charge_e": 1.25, "change_in_work_function_eV": -0.05, "segregation_energy_eV": -0.4}, "change_in_work_of_separation_eV_per_guest": {"r²SCAN": -0.53, "PBEsol": -0.47, "RPBE": -0.48}}, "with_the_guest_on_the_face_of_the_other_material": {"form": "added, 1.7 Å beyond the outermost plane of the face of Ta", "r²SCAN": {"guest_to_neighbours_A": {"Ta": [2.49, 2.49, 2.77, 2.77]}, "largest_move_of_the_host_A": 0.13, "guest_Bader_charge_e": -0.67, "change_in_work_function_eV": -0.52}}, "notes_on_the_results": {"doubts": ["In r²SCAN, on the faces, the cell without the guest is magnetic, which may be an artefact.", "The clean Rh parts more easily within itself, so this isn't where the joint would break, and its own atoms may also gain by staying on the other face."]}}, "structure": {"about": "The lowest form at the interface, relaxed in r²SCAN, in Å, from the guest outwards. The interface is normal to z.", "cell": [[-4.031, 6.982, 0.0], [-6.718, -6.982, 0.0], [-1.686, 0.512, 24.852]], "atoms": "W 0.00 0.00 0.00; Rh 1.30 -2.27 0.05; Rh -0.02 -1.51 -2.14; Rh 1.31 0.80 -2.15; Rh -1.38 -2.26 0.02; Rh 2.65 0.05 0.02; Rh -1.31 2.32 0.00; Rh -1.35 0.80 -2.16; Rh 0.05 1.52 2.20; Rh -2.68 0.05 0.02; Rh 1.32 2.37 0.01; Rh -1.36 -0.71 2.28; Rh 1.41 -0.78 2.29; Rh 2.67 -1.53 -2.16; Rh -2.71 -1.52 -2.17; Rh -0.02 3.14 -2.17; Rh -0.11 -3.04 2.33; Rh -2.68 1.67 2.24; Rh 2.69 1.66 2.24; Ta 0.21 -0.59 4.52; Rh -0.01 -4.60 0.01; Rh 1.33 -3.85 -2.17; Rh 1.32 -0.75 -4.36; Rh -1.36 -3.85 -2.17; Rh -1.36 -0.75 -4.36; Rh 4.01 0.80 -2.17; Rh -0.02 1.58 -4.36; Rh -4.05 -2.28 0.04; Rh 4.03 2.32 0.00; Rh -3.97 -0.77 2.30; Rh 2.68 3.13 -2.17; Rh -4.04 0.82 -2.17; Rh 4.01 -0.70 2.30; Rh -1.40 3.86 2.28; Rh -0.04 4.70 0.02; Rh -2.75 -3.12 2.27; Rh 1.24 3.95 2.31; Ta -0.31 2.24 4.54; Ta 2.67 0.73 4.53; Ta -2.70 0.73 4.53; Rh -0.02 -3.08 -4.39; Rh 2.68 1.59 -4.38; Ta -2.15 -2.00 4.52; Rh -2.72 1.59 -4.39; Ta 0.87 -3.44 4.55; Rh 2.66 -3.07 -4.36; Rh 4.01 -0.75 -4.36; Rh -2.70 -3.07 -4.36; Rh -4.05 -0.75 -4.35; Rh 1.32 3.91 -4.36; Rh 1.33 5.45 -2.16; Rh -1.31 -5.47 2.18; Ta 2.21 3.54 4.55; Rh -0.03 0.03 -6.55; Ta -1.65 -4.74 4.51; Ta -0.79 4.98 4.52; Ta -5.15 -0.58 4.52; Ta -1.22 0.08 6.90; Rh 1.32 -2.29 -6.56; Rh 2.66 0.02 -6.55; Rh -1.37 -5.40 -4.36; Rh -1.36 -2.30 -6.56; Rh 1.31 2.35 -6.55; Rh -2.71 0.02 -6.55; Rh -1.37 2.36 -6.55; Rh -1.34 -6.98 0.00; Ta 1.20 1.49 6.89; Ta 1.73 -1.31 6.89; Ta -0.66 -2.71 6.91; Ta -1.74 2.88 6.90; Ta -3.65 -1.30 6.89; Rh -0.03 -4.63 -6.56; Rh 4.00 2.36 -6.55; Ta 4.16 0.08 6.89; Rh -0.02 4.68 -6.56; Ta 0.69 4.27 6.91; Ta -4.18 1.49 6.88; Rh 5.35 0.02 -6.55; Rh 2.67 4.69 -6.55; Ta -3.08 -4.10 6.89; Rh 1.32 0.79 -8.74; Rh -1.39 0.82 -8.72; Rh -0.01 -1.52 -8.77; Ta 0.25 -0.61 9.23; Rh -2.69 -1.54 -8.74; Rh 2.69 -1.54 -8.74; Rh -0.03 3.11 -8.74; Ta -0.26 2.18 9.25; Rh 1.30 -3.82 -8.72; Rh 3.98 0.82 -8.73; Rh 2.64 3.16 -8.72; Ta 2.68 0.78 9.24; Rh -1.38 -3.87 -8.74; Ta -2.70 0.78 9.24; Ta -2.14 -2.01 9.25; Ta 0.81 -3.40 9.24; Ta 2.16 3.58 9.25; Rh 1.33 5.46 -8.77; Ta -0.79 4.97 9.25; Ta -1.61 -4.80 9.25; Ta -5.12 -0.61 9.23; Rh -0.02 -6.19 -8.73; Rh -0.04 1.49 -10.95; Rh -1.33 -0.71 -11.00; Rh 1.41 -0.78 -11.04; Rh 2.61 1.65 -10.91; Rh -2.76 1.65 -10.91; Rh -0.11 -3.05 -11.01; Ta -1.28 0.12 11.58; Rh 4.05 -0.71 -11.00; Rh 2.66 -3.12 -11.01; Rh -3.96 -0.78 -11.04; Rh 1.24 3.93 -11.01; Rh -2.71 -3.12 -11.01; Ta 1.24 1.42 11.62; Ta 1.73 -1.32 11.62; Ta -0.63 -2.74 11.62; Ta -1.74 2.93 11.61; Ta -3.64 -1.32 11.62; Ta 4.10 0.12 11.58; Rh -1.39 -5.49 -10.95; Ta 0.72 4.25 11.62; Ta -4.13 1.42 11.62; Ta -3.08 -4.05 11.61"}, "run_times": ["relaxations with the learned potential PET-MAD, which propose the guest's sites, 3 runs (108 to 124 atoms): 97 to 301 s each on 16 vCPUs (AMD EPYC, Intel Xeon).", "r²SCAN relaxation in our DFT code, 13 runs (108 to 124 atoms): 100 to 1,780 s each on 8 vCPUs (AMD EPYC, Intel Xeon).", "r²SCAN single point, with a search for lower electronic states, in our DFT code, 3 runs (108 to 124 atoms): 33 to 113 s each on one H200.", "PBEsol stresses of the perfect crystal, for its lattice, in our DFT code (1 atoms): 6 s on 16 vCPUs (AMD EPYC).", "PBEsol single point, with a search for lower electronic states, in our DFT code, 2 runs (108 atoms): 133 to 144 s each on 8 vCPUs (AMD EPYC).", "RPBE stresses of the perfect crystal, for its lattice, in our DFT code (1 atoms): 5 s on 16 vCPUs (AMD EPYC).", "RPBE single point, with a search for lower electronic states, in our DFT code, 2 runs (108 atoms): 238 to 247 s each on 8 vCPUs (AMD EPYC).", "r²SCAN single point, with a search for lower electronic states, in our DFT code, 8 runs (124 atoms): 787 to 1,054 s each on 16 vCPUs (AMD EPYC, Intel Xeon).", "PBEsol single point, with a search for lower electronic states, in our DFT code, 2 runs (124 atoms): 405 to 470 s each on 16 vCPUs (AMD EPYC).", "RPBE single point, with a search for lower electronic states, in our DFT code, 2 runs (124 atoms): 485 to 565 s each on 16 vCPUs (Intel Xeon).", "r²SCAN relaxation in our DFT code, in which at least one calculation stopped for want of memory, 4 runs: 674 to 1,152 s each on 8 vCPUs (AMD EPYC, Intel Xeon).", "r²SCAN relaxation in our DFT code (124 atoms): 17 s on one H200.", "r²SCAN relaxation in our DFT code, 3 runs (124 to 125 atoms): 384 to 798 s each on 16 vCPUs (Intel Xeon).", "r²SCAN single point, with a search for lower electronic states, in our DFT code, 2 runs (124 to 125 atoms): 123 to 133 s each on one H100.", "PBEsol single point, with a search for lower electronic states, in our DFT code, 3 runs (124 to 125 atoms): 37 to 61 s each on one H100.", "RPBE single point, with a search for lower electronic states, in our DFT code, 3 runs (124 to 125 atoms): 41 to 47 s each on one H100."]}